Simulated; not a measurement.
{"formula": "FeNbMoO6", "space_group": "P4_2nm", "property": "relaxed structure and formation energy", "method": {"name": "r²SCAN+U (U = 2.5 eV on Fe and 2.7 eV on Mo)", "program": "dft", "known_error": "On oxides and halides with a U in our tests, it missed measured formation enthalpies by 0.03 eV per atom and volumes by 1% on average. Its competing phases and elements may have used any of our builds. Put on one zero, their energies agreed within 0.13 meV per atom in nine of ten, but about one magnetic run in fifty ended in another state."}, "notes": ["A learned potential took the relaxation's first steps, and DFT finished it. No distortion of lower symmetry was looked for, except any that an order of spins or orbitals brings, so the crystal may be unstable against one.", "The hull is built from a list of measured and predicted phases of these elements, in the same method. Most of those were relaxed by a learned potential and then loosely by DFT, which in a few left the potential's cell as it was.", "The energies of the metals with a U, and of O₂, F₂ and Cl₂, each have a shift that is fitted to measured formation enthalpies.", "A label such as O1 counts that element's sites, in the structure's order.", "The formation energy is relative to Fe's fitted energy, bcc Nb, Mo's fitted energy and O₂'s fitted energy.", "Our list of phases has no other structure of this formula, so none was compared.", "Its gap is called direct or indirect in the zone of the magnetic cell, which is twice as large as the crystal's primitive cell and folds its bands.", "The gap in r²SCAN+U may be too narrow, but a U on Mo or W can also open a gap in a crystal that is really a metal.", "r²SCAN+U can choose the wrong magnetic order, or give one to a crystal that really has none."], "caution": "Some of these results are doubtful; see the notes after them.", "structure": {"cell": {"a": 4.683, "c": 9.362}, "sites": [["Fe", "2a", 0, 0, 0], ["Nb", "2a", 0, 0, 0.3382], ["Mo", "2a", 0, 0, 0.6652], ["O", "4c", 0.1934, 0.1934, 0.497], ["O", "4c", 0.2077, 0.2077, 0.8201], ["O", "4c", 0.2151, 0.2151, 0.1766]], "relaxed_in": "r²SCAN+U (U = 2.5 eV on Fe and 2.7 eV on Mo)", "before_relaxation": {"source": "a calculated one from the Alexandria database", "space_group": "P4_2nm", "cell": {"a": 4.866, "c": 9.166}, "sites": [["Fe", "2a", 0, 0, 0], ["Nb", "2a", 0, 0, 0.3288], ["Mo", "2a", 0, 0, 0.6714], ["O", "4c", 0.1885, 0.1885, 0.5019], ["O", "4c", 0.2061, 0.2061, 0.8175], ["O", "4c", 0.2065, 0.2065, 0.1784]]}}, "values": {"formation_energy_eV_per_atom": -2.277, "energy_above_hull_meV_per_atom": 56, "band_gap_eV": 0.94, "gap_is_direct": true, "least_direct_gap_eV": 0.94, "density_g_per_cm3": 5.51, "volume_Å3_per_atom": 11.41, "magnetic_order": "antiferromagnetic", "kind_of_order_is_decided_in_this_method": true, "net_moment_μB_per_formula_unit": 0.0, "dimensions_of_bonding": 3, "is_polar": true, "nearest_neighbours_Å": {"Mo–O": 1.89, "Nb–O": 1.94, "Fe–O": 2.03}, "neighbours": {"Fe": "6 O (2 at 2.03, 2 at 2.17 and 2 at 2.18 Å) [FeO₆ octahedron, angles 78 to 100°]", "Nb": "6 O (2 at 1.94, 2 at 1.96 and 2 at 2.08 Å) [NbO₆ octahedron, angles 81 to 96°]", "Mo": "6 O (2 at 1.89, 2 at 2.00 and 2 at 2.03 Å) [MoO₆ octahedron, angles 78 to 97°]", "O1": "1 Nb at 1.96 Å, 1 Mo at 2.03 Å and 1 Fe at 2.03 Å", "O2": "1 Nb at 1.94 Å, 1 Mo at 2.00 Å and 1 Fe at 2.17 Å", "O3": "1 Mo at 1.89 Å, 1 Nb at 2.08 Å and 1 Fe at 2.18 Å"}, "shortest_distances_of_other_pairs_Å": {"Nb–Mo": 3.06, "Fe–Mo": 3.13, "Fe–Nb": 3.17}, "lowest_mixture_of_other_formulas": [{"formula": "FeNbO4", "space_group": "P2/c", "share_of_atoms": 0.667, "formation_energy_eV_per_atom": -2.474, "structure_is_from": "the Materials Project"}, {"formula": "MoO2", "space_group": "P4_2/mnm", "share_of_atoms": 0.333, "formation_energy_eV_per_atom": -2.052, "structure_is_from": "the Materials Project"}], "energy_above_that_mixture_meV_per_atom": 56}, "notes_on_the_results": {"notes": ["In a separate calculation of its elastic constants at 0 K, a strain lowered the structure's energy, so it came out mechanically unstable. These values are for it undistorted.", "Through its 6 O, Fe shares edges with 1 Nb and 1 Mo, and corners with 4 Nb and 4 Mo. Through its 6 O, Nb shares edges with 1 Fe and 1 Mo, and corners with 4 Fe and 4 Mo. Through its 6 O, Mo shares edges with 1 Fe and 1 Nb, and corners with 4 Fe and 4 Nb.", "Occupations of the d shells' natural orbitals, out of 1 for each spin, with U = 2.5 eV on Fe and 2.7 eV on Mo: Fe, majority 1.00 × 2, 0.99, 0.98 × 2 and minority 0.96, 0.14, 0.08, 0.03 × 2; Mo, majority 0.97, 0.40, 0.36 × 2, 0.35 and minority 0.38, 0.36, 0.29, 0.26, 0.18.", "The electrons with a U may settle in several states, and this is the lowest that a search found in this cell."]}, "run_times": {"relaxation_and_ground_state": ["The learned potential PET-OMat, first guess at the structure, which DFT may not use (18 atoms): 13 s on 4 vCPUs (AMD EPYC).", "r²SCAN+U single point, 14 runs: from 14 s (18 atoms, 100 k-points, light settings) to 46 s (18 atoms, 192 k-points, spin-polarised) on 4 vCPUs (AMD EPYC), summing to 6.5 min.", "r²SCAN+U single point, 14 runs (spin-polarised): from 19 s (18 atoms, 256 k-points) to 35 s (36 atoms, 54 k-points, light settings) on 16 vCPUs (AMD EPYC), summing to 5.7 min.", "r²SCAN+U search for the lowest filling of the orbitals, 2 runs (spin-polarised, light settings): 32 s (36 atoms, 9 k-points) and 84 s (18 atoms, 18 k-points) on 4 vCPUs (AMD EPYC).", "r²SCAN+U relaxation, 5 runs (spin-polarised): from 19 s (18 atoms, 75 k-points, 6 steps) to 34 s (36 atoms, 75 k-points, 5 steps) on 16 vCPUs (AMD EPYC), summing to 2.1 min.", "r²SCAN+U single point with band energies, 3 runs (36 atoms, 100 k-points, spin-polarised): from 51 s (bands at 36 k-points) to 71 s (bands at 37 k-points) on 16 vCPUs (AMD EPYC), summing to 2.9 min.", "Together these used 3.4 vCPU-hours."]}}